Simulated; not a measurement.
{"defect": "C in place of Si", "place": "2.0 Å into the Si from interface 1, the (001) interface of Si₀.₇₅Ge₀.₂₅ under Si", "stack": "Si₀.₇₅Ge₀.₂₅ on Si(001)", "series": ["an impurity on one Si site of Si (at atom Si140) in a stack of Si₀.₇₅Ge₀.₂₅ on Si(001), by its element"], "model": "The clean cell has 240 atoms and is 12.2 × 12.2 Å in the plane. It repeats 17 Å of Si₀.₇₅Ge₀.₂₅ and 16 Å of Si, with no vacuum. The cell is a coherent (001) superlattice of 17 Å of Si₀.₇₅Ge₀.₂₅ and 16 Å of Si, with Si's r²SCAN lattice constant in the plane (a = 5.444 Å). The Si₀.₇₅Ge₀.₂₅ is compressed by 0.9%. The alloy is quasi-random, with nearly its mean composition in each plane, and its band edges are those of a small cell that was chosen to match larger random ones'. It was built from the ideal lattices, and r²SCAN relaxed its atoms and, with the alloy ordered, its period.", "method": "Plane-wave PAW DFT in our DFT code, with waves that fade out about a cutoff of 510 eV and end at 561, the one k-point (¼, ¼, ¼) and 0.01 eV of Gaussian smearing. The meta-GGA r²SCAN and the screened hybrid HSE06 each relaxed all the atoms, at a fixed lattice. The learned potential PET-MAD, which knows no charge, relaxed 46 starts near this site and proposed 12 forms. Rough neutral single points, and then the relaxed states' orbitals, suggested which charges could be stable with the Fermi level between about -0.3 and 1.1 eV on HSE06's scale below. No charge past ±4 was tried, nor past ±2 in a cell that differs from the clean one only by an O atom or an added H. r²SCAN relaxed the likeliest forms, and some that were built by rule, with the charge 0, −1 or −2. In each charge that it held, it also relaxed any new form among the lowest two that another learned potential found from those forms and 32 or more distortions. That search had two rounds, whose starts and forms are counted together, repeats included. The second had more and other distortions, and handed up to twice as many forms to r²SCAN. HSE06 relaxed the lowest of them and further starts, with the charge 0. Each charge's lowest state was then solved again, in every functional, with a free spin and a search for lower electronic states. A charge counts only if it stays at the defect. Its periodic images are removed by this study's own solution of Komsa and Pasquarello's model, with a Gaussian charge and a fitted dipole between layers of calculated permittivity, lined up at the far atoms. As a check, HSE06 relaxed each state again in a cell of twice the area, without that search. A layer's band edges are calculated apart, in the same functional on a k-mesh, and lined up by the potential at its inner atoms. They are the bulk material's, and lack a thin layer's confinement, though a monolayer's are those of the lone sheet. A crystal's have r²SCAN's shift from spin–orbit coupling, which nothing else has, and a glass's lie in the tails of its bands. No energy has vibrations or temperature.", "known_errors": "Against 10 measured levels of dangling bonds at Si and SiC under SiO₂, HSE06 was 0.58 eV off on average (28% of the gap). That failed our check, as it did no better between like cases than predicting no change. On Si its +1/0 levels were on average 0.31 eV too low (28%), and its 0/−1 levels 0.13 eV too high (12%). On SiC those of a C adatom over a second-layer C, which may not be the measured centre, were 2.01 eV too high (62%). Against 46 measured levels of main-group defects in bulk crystals, placed in the middle of such stacks' channels, HSE06 gave a value for 43, and was 0.13 eV off on average (7% of the gap). That missed our marks, but beat predicting no change between like cases. Against 24 measured levels of transition metals placed likewise, HSE06 was 0.18 eV off on average (13% of the gap). That passed our check. Against 7 measured valence offsets of heterojunctions, HSE06 was 0.12 eV off on average (23% of their size). That missed our marks, but beat predicting no change between like cases. HSE06's isotropic hyperfine couplings were a median of 22% from 9 measured ones. That missed our marks, but beat predicting no change between like cases. This stack's HSE06 barrier for holes from Si₀.₇₅Ge₀.₂₅ into Si, as a mean over its interfaces, is 0.04 eV (21%) over the median of 4 laboratories' measurements. A 4×4 k-mesh moved r²SCAN's formation energies of seven defects by up to 0.03 eV (about 1%) in a stack on Si that is 12 Å wide, and a Si vacancy's by 0.18 eV (about 5%) in one of 11 Å. The search for forms had one round unless the method says two, and it can miss a lower one, above all in a glass. After one round, a harder search put some charge over 0.1 eV lower in r²SCAN in 18 of 70 random defects, by 0.55 eV on average (19% of those formation energies) and up to 1.3. After two, a third round did so in 8 of 50 others, by 0.47 eV on average (23% of those formation energies) and up to 1.0. A state with fewer than two unpaired electrons had our DFT code's light search for lower electronic states, and its standard one lowered none of 180 such states. In 139 defects, VASP's r²SCAN levels on the same structures differed by 0.02 eV on average (0.8% of the first layer's HSE06 gap).", "notes": ["Other charges were tried only in r²SCAN, which gave none that HSE06 took up. This cell can't show a shallow level."], "conventions": "Edges, levels and orbitals count from each functional's own valence edge of Si₀.₇₅Ge₀.₂₅, where that layer comes nearest to the defect. A formation energy has the Fermi level there, and exchanges atoms with graphite and Si. A solid element has its r²SCAN structure, a dense k-mesh, and no spin unless it's Cr, Mn, Fe, Co or Ni. Atoms keep their numbers in the clean stack. The near atoms' places count from the defect's centre, with z across the layers. Each is at its periodic image nearest that, so a bond may cross the cell's edge. An IAO charge is an atom's charge in our DFT code's intrinsic atomic orbitals.", "the_site_in_the_clean_stack_in_HSE06": {"atoms": [{"atom": "Si140", "bonds_angstrom": ["Si 2.354", "Si 2.355", "Si 2.359", "Si 2.362"], "bond_angles_degrees": [108.4, 109.5, 109.5, 109.5, 109.8, 110.1], "iao_charge": 0.0}]}, "band_edges_eV": {"HSE06": {"Si₀.₇₅Ge₀.₂₅": {"valence": 0.0, "conduction": 0.91}, "Si": {"valence": -0.26, "conduction": 0.86}}, "HISS": {"Si₀.₇₅Ge₀.₂₅": {"valence": 0.0, "conduction": 1.17}, "Si": {"valence": -0.28, "conduction": 1.12}}, "TASK": {"Si₀.₇₅Ge₀.₂₅": {"valence": 0.0, "conduction": 0.83}, "Si": {"valence": -0.25, "conduction": 0.75}}, "r²SCAN": {"Si₀.₇₅Ge₀.₂₅": {"valence": 0.0, "conduction": 0.57}, "Si": {"valence": -0.24, "conduction": 0.52}}, "G₀W₀ from HSE06, in the bulk crystal, on HSE06's scale, with no like correction to the defect's levels": {"known_error": "G₀W₀'s edges aren't shown to be better than the hybrids'. It has no vertex terms or vibrations, its gap of Si is 1.41 eV, or 26% over the 1.12 measured at room temperature, and a start from r²SCAN made seven crystals' gaps 6 to 15% narrower.", "Si₀.₇₅Ge₀.₂₅": {"valence": -0.55, "conduction": 0.62}, "Si": {"valence": -0.81, "conduction": 0.6}}}, "lowest held charges as the Fermi level rises through the gap of Si₀.₇₅Ge₀.₂₅": {"HSE06": ["0"], "HISS": ["0"], "TASK": ["0"], "r²SCAN": ["0"]}, "charge_states": [{"charge": "0", "formation_energy_eV": {"HSE06": 1.55, "HISS": 1.8, "r²SCAN": 1.46}, "in_HSE06": {"net_spin_moment_mu_B": 0, "atoms": [{"atom": "C241", "bonds_angstrom": {"Si130": 2.002, "Si150": 2.004, "Si145": 2.008, "Si125": 2.011}, "bond_angles_degrees": [108.4, 109.3, 109.4, 109.6, 109.9, 110.2], "iao_charge": -0.82}], "new_bonds_angstrom": {"Si125–C241": 2.01, "Si130–C241": 2.0, "Si145–C241": 2.01, "Si150–C241": 2.0}, "largest_move_of_a_host_atom_angstrom": {"within 5 Å": 0.36, "beyond": 0.09}, "included_correction_for_periodic_images_eV": 0.0, "near_atoms_angstrom": {"C241": [0.0, 0.0, 0.0], "Si130": [0.55, -1.56, -1.14], "Si150": [1.55, 0.52, 1.15], "Si145": [-1.56, -0.53, 1.15], "Si125": [-0.53, 1.55, -1.16], "Si156": [1.17, 2.37, 2.63], "Si133": [3.54, 1.19, -0.02], "Si131": [-1.21, 3.54, 0.01], "Si116": [1.18, 2.35, -2.66], "Si152": [2.37, -1.19, 2.64], "Si155": [-2.38, 1.18, 2.63], "Si160": [-1.18, -2.38, 2.63], "Ge120": [-1.17, -2.39, -2.63], "Si132": [1.2, -3.55, 0.02], "Si112": [2.37, -1.19, -2.65], "Si135": [-3.55, -1.21, -0.01], "Si115": [-2.39, 1.2, -2.64]}}, "change of HSE06's formation energy in a cell of twice the area, eV": 0.0}], "charges_tried_and_not_held": {"r²SCAN": {"−1": "an electron lay in the stack's own empty states, wholly or in part", "−2": "an electron lay in the stack's own empty states, wholly or in part"}}, "agreement_of_the_functionals": {"formation_energies_of_one_sign": "1 of 1"}, "run_times": ["r²SCAN relaxation in our DFT code (240 atoms): 38 s on 16 vCPUs (AMD EPYC).", "search of the defect's forms with the learned potential PET-MAD, 2 runs (240 atoms): 226 to 281 s each on 16 vCPUs (AMD EPYC).", "r²SCAN single point with a search for lower states in our DFT code (240 atoms): 121 s on 16 vCPUs (AMD EPYC).", "r²SCAN rough single points on the proposed forms in our DFT code, 2 runs (240 atoms): 75 to 133 s each on 16 vCPUs (AMD EPYC 9755).", "r²SCAN relaxation in our DFT code, 14 runs (240 atoms): 9 to 18 s each on one H100.", "relaxations with a learned potential, and not DFT, 2 runs (240 atoms): 6 to 10 s each on one shared H100.", "r²SCAN single point with a search for lower states in our DFT code (240 atoms): 12 s on one H100.", "HSE06 relaxation in our DFT code, 2 runs (240 to 480 atoms): 15 to 34 s each on one H200.", "HSE06 single point with a search for lower states in our DFT code (240 atoms): 36 s on one H200.", "HSE06 relaxation in our DFT code, 2 runs (240 to 480 atoms): 21 to 31 s each on one H100.", "HSE06 single point with a search for lower states in our DFT code (240 atoms): 37 s on one H100.", "HISS single point with a search for lower states in our DFT code (240 atoms): 56 s on one H100.", "HISS single point with a search for lower states in our DFT code (240 atoms): 59 s on one H200.", "TASK single point with a search for lower states in our DFT code (240 atoms): 12 s on one H100.", "TASK single point with a search for lower states in our DFT code (240 atoms): 140 s on 16 vCPUs (AMD EPYC)."]}